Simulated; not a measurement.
{"formula": "YScPdCu", "space_group": "Amm2", "property": "Bader charges", "method": {"name": "r²SCAN, with Bader's analysis of the density", "program": "our DFT code", "known_error": "In our tests on over 100 crystals, our DFT code's and VASP's mean charges of an element differed by 0.01 e in the median, and by about 0.3 e at most, in perchlorates, where our DFT code's match a calculation with all the electrons."}, "notes": ["A Bader charge is not an oxidation state: in a salt it's usually smaller, and in an alloy it also counts how the atoms share the space.", "Our own script averages the atoms' charges, and gives any maximum of the density on a bond between two like atoms of a non-metal or metalloid to those atoms.", "Electrons between the atoms, as in an electride, count as an atom's unless the density has a maximum there."], "structure": {"cell": {"a": 4.409, "b": 3.582, "c": 10.186}, "sites": [["Y", "2a", 0, 0, 0], ["Sc", "2b", 0.5, 0, 0.2787], ["Pd", "2a", 0, 0, 0.7232], ["Cu", "2b", 0.5, 0, 0.5669]], "relaxed_in": "r²SCAN", "starting_structure": "a calculated one from the Alexandria database"}, "values": {"mean_charges_e": {"Y": 1.58, "Sc": 1.52, "Pd": -1.76, "Cu": -1.34}, "mean_basin_volumes_Å3": {"Y": 16.2, "Sc": 12.7, "Pd": 27.9, "Cu": 23.7}}, "ground_state": {"method": "r²SCAN", "program": "our DFT code", "energy_above_hull_meV_per_atom": 46, "magnetic_order": "none"}, "run_times": {"this_property": ["Our DFT code, r²SCAN single point with Bader charges (4 atoms, 2,646 k-points): 55 s on 4 vCPUs (AMD EPYC)."]}}